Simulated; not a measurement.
{"formula": "BaCaMnF7", "space_group": "P2_1/c", "property": "band gap", "method": {"name": "HSE06, without phonons or spin–orbit coupling", "program": "dft", "known_error": "In our tests on 44 magnetic insulators of 3d metals, HSE06 missed the measured gap, mostly an edge of absorption, by 0.7 eV on average, and was usually too wide."}, "notes": ["Excitations within a partly filled d shell can absorb light far below this gap.", "Coordinates of k are in the reciprocal axes of the conventional cell.", "The remaining notes are on the crystal's structure and ground state.", "r²SCAN+U can choose the wrong magnetic order, or give one to a crystal that really has none."], "caution": "The crystal's structure or ground state is in some doubt; see the notes after the results.", "structure": {"cell": {"a": 5.66, "b": 10.849, "c": 9.324, "beta": 94.13}, "sites": [["Ba", "4e", 0.2207, 0.1582, 0.4744], ["Ca", "4e", 0.226, 0.5726, 0.3685], ["Mn", "4e", 0.2997, 0.654, 0.7082], ["F", "4e", 0.0106, 0.7505, 0.7831], ["F", "4e", 0.1154, 0.5173, 0.1465], ["F", "4e", 0.1419, -0.0198, 0.1149], ["F", "4e", 0.2215, 0.7395, 0.54], ["F", "4e", 0.4106, 0.1066, 0.9129], ["F", "4e", 0.3936, 0.5586, 0.8633], ["F", "4e", 0.4906, 0.713, 0.283]], "relaxed_in": "r²SCAN+U (U = 1.7 eV on Mn)", "starting_structure": "a calculated one from the Materials Project"}, "values": {"band_gap_eV": 3.91, "gap_type": "direct", "valence_top_at": "zone-boundary point k = (0, 0, 0.5)", "conduction_bottom_at": "zone-boundary point k = (0, 0, 0.5)", "least_direct_gap_eV": 3.91, "sizes_of_the_largest_moments_within_atomic_spheres_μB": {"Mn": 3.26}}, "ground_state": {"method": "r²SCAN+U", "program": "dft", "energy_above_hull_meV_per_atom": 35, "band_gap_eV": 2.09, "magnetic_order": "antiferromagnetic", "kind_of_order_is_decided_in_this_method": false}, "notes_on_the_results": {"notes": ["The valence bands are as high at Γ, to within 0.01 eV.", "The remaining notes are on the crystal's structure and ground state.", "The crystal's relaxation moved far from the starting structure.", "The magnetic order is undecided, since the lowest states are too close to rank with confidence.", "The gap depends on the order: in r²SCAN+U and on the same k-points, another state, with a net moment of 2.0 μB per formula unit, has a gap that is 0.07 eV narrower."]}, "run_times": {"this_property": ["HSE06 single point with band energies (40 atoms, 12 k-points, bands at 4 k-points, spin-polarised): 93 s on 32 vCPUs (AMD EPYC)."]}}